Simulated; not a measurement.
{"formula": "Rb2NaMnF6", "space_group": "I4/mmm", "property": "electric field gradients and quadrupole couplings", "method": {"name": "r²SCAN+U (U = 1.7 eV on Mn)", "program": "dft", "known_error": "In our tests on 74 crystals, none a known magnet or with a U, 83 quadrupole couplings lay typically 10% from the measured ones, but small ones can be far off, and in four salts with nearly degenerate d orbitals Fe's Mössbauer splittings were mostly 1.6 to 3 times too large."}, "notes": ["The gradients are for atoms at rest. Vzz is the tensor's principal value of largest size. A coupling is the size of eQVzz/h, for the isotope's tabulated quadrupole moment Q (Stone, IAEA, INDC(NDS)-0833, 2021). A site's number counts its element's sites in the structure's order.", "The gradients are those of the magnetic state, whose order, uneven filling of the orbitals or slight distortion can give a site a gradient or an asymmetry that the structure's symmetry forbids. Where it makes a site's atoms differ, the largest is given. An NQR line leaves out the hyperfine field of that order, which would split it.", "The remaining notes are on the crystal's structure and ground state.", "In our tests on five chlorides and bromides, the gap in r²SCAN with a U was up to 1.5 eV too narrow. We have tested no fluoride, whose gap may be several eV too narrow.", "r²SCAN+U can choose the wrong magnetic order, or give one to a crystal that really has none."], "caution": "The crystal's structure or ground state is in some doubt; see the notes after the results.", "values": {"sites": {"Rb": {"Vzz_1e21_V_per_m2": 1.67, "asymmetry": 0.0, "isotope": "87Rb", "quadrupole_coupling_size_MHz": 5.38, "highest_NQR_line_MHz": 2.69}, "Na": {"Vzz_1e21_V_per_m2": -0.78, "asymmetry": 0.0, "Vzz_axis": "along c (towards a neighbouring F)", "isotope": "23Na", "quadrupole_coupling_size_MHz": 1.97, "highest_NQR_line_MHz": 0.983}, "Mn": {"Vzz_1e21_V_per_m2": -8.94, "asymmetry": 0.0, "isotope": "55Mn", "quadrupole_coupling_size_MHz": 71.3, "highest_NQR_line_MHz": 21.4}, "F1": {"Vzz_1e21_V_per_m2": 4.23, "asymmetry": 0.0}, "F2": {"Vzz_1e21_V_per_m2": 9.6, "asymmetry": 0.04}}}, "structure": {"cell": {"a": 5.879, "c": 8.704}, "sites": [["Rb", "4d", 0, 0.5, 0.25], ["Na", "2a", 0, 0, 0], ["Mn", "2b", 0, 0, 0.5], ["F", "4e", 0, 0, 0.2587], ["F", "8h", 0.2747, 0.2747, 0]], "relaxed_in": "r²SCAN+U (U = 1.7 eV on Mn)", "starting_structure": "a measured one from the Crystallography Open Database"}, "ground_state": {"method": "r²SCAN+U", "program": "dft", "energy_above_hull_meV_per_atom": 0, "magnetic_order": "ferromagnetic", "kind_of_order_is_decided_in_this_method": false}, "notes_on_the_results": {"notes": ["The remaining notes are on the crystal's structure and ground state.", "The magnetic order is undecided, since the lowest states are too close to rank with confidence.", "The gap depends on the order: in r²SCAN+U and on the same k-points, another state, with opposed spins and no net moment, has a gap that is 0.16 eV wider.", "The electrons with a U may settle in several states, and this is the lowest that a search found in this cell."]}, "run_times": {"this_property": ["r²SCAN+U single point with electric field gradients (10 atoms, 432 k-points, spin-polarised): 37 s on 4 vCPUs (AMD EPYC)."]}}